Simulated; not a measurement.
{"formula": "V3CrC", "space_group": "C2/m", "property": "altermagnetism and spin splitting", "method": {"name": "r²SCAN", "program": "dft", "known_error": "Its classing of a given order agreed with a second analysis for all 137 antiferromagnets in our tests, so it is as sure as the calculated order and structure."}, "notes": ["The remaining notes are on the crystal's structure and ground state.", "r²SCAN puts the magnetic metals Cr, Fe and Co too low in energy beside many of their compounds, so one that has been made can seem unstable, most of all where that element is among its competing phases."], "caution": "The crystal's structure or ground state is in some doubt; see the notes after the results.", "values": {"is_altermagnet": false, "largest_spin_moment_within_a_sphere_μB": 1.0}, "structure": {"cell": {"a": 9.123, "b": 4.12, "c": 6.675, "beta": 112.48}, "sites": [["V", "4i", 0.1077, 0, 0.2172], ["V", "4i", 0.1383, 0, 0.6445], ["V", "4i", 0.3648, 0, 0.0698], ["Cr", "4i", 0.3806, 0, 0.5578], ["C", "4i", 0.1278, 0, 0.9346]], "relaxed_in": "r²SCAN", "starting_structure": "a calculated one from the Alexandria database"}, "ground_state": {"method": "r²SCAN", "program": "dft", "energy_above_hull_meV_per_atom": 82, "magnetic_order": "antiferromagnetic"}, "notes_on_the_results": {"notes": ["In the calculated order, spins are opposed in all of the Cr–V2 pairs at 2.43 Å and in all at 2.49 Å. An element's sites are numbered as they come in the structure. The real crystal's pattern can be another.", "It isn't an altermagnet, since a translation takes one spin's atoms to the other's, which makes the two spins' bands the same at every k-point. None of the orders that were searched is one.", "The remaining notes are on the crystal's structure and ground state.", "Only some starts reach its moments, and DFT often gives such a metal moments that the real one lacks, so this one's may not be real."]}}